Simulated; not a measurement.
{"formula": "BaLaAuSeS2", "space_group": "Cmcm", "property": "large polarons", "method": {"name": "r²SCAN+rVV10, by Fröhlich's model and Feynman's solution of it, from the band masses, the Born charges and the vibrations at Γ, with the response to a field in r²SCAN", "program": "dft", "known_error": "In our tests on six simple semiconductors and halides, the electrons' coupling lay within 20% of the value that follows from measurements in five (listed by Devreese, arXiv:cond-mat/0004497) and was half of it in CuCl (whose measured phonon we took from memory), and holes, edges of d or f bands and compounds of Pb, Bi or Po weren't tested."}, "notes": ["Spin–orbit coupling is left out. Where an edge is made of the levels of Au or Se, other than s levels, it can change that carrier's mass severalfold, and the other values change with the mass.", "Masses are in electron masses, at the polar phonons' energy from each band edge, and α is the Fröhlich coupling. The model leaves out short-range forces, which can trap a carrier whatever its α.", "Here k is in the reciprocal vectors of the cell that is given.", "The remaining notes are on the crystal's structure and ground state.", "The gap in r²SCAN+rVV10 is typically 20 to 30% too narrow, by our tests."], "caution": "Some of these results are doubtful; see the notes after them.", "structure": {"cell": {"a": 4.231, "b": 13.939, "c": 10.941}, "sites": [["Ba", "4c", 0, 0.2414, 0.25], ["La", "4a", 0, 0, 0], ["Au", "4c", 0, 0.5334, 0.25], ["Se", "4c", 0, 0.9139, 0.25], ["S", "8f", 0, 0.3636, 0.5637]], "relaxed_in": "r²SCAN+rVV10", "starting_structure": "a calculated one from the Open Quantum Materials Database"}, "values": {"electron_frohlich_coupling": 2.14, "electron_polaron_binding_meV": 52, "electron_polaron_mass_m_e": 1.5, "hole_frohlich_coupling": 2.16, "hole_polaron_binding_meV": 52, "hole_polaron_mass_m_e": 1.3, "mean_longitudinal_polar_phonon_meV": 24}, "ground_state": {"method": "r²SCAN+rVV10", "program": "dft", "energy_above_hull_meV_per_atom": 44, "magnetic_order": "none"}, "notes_on_the_results": {"notes": ["ε∞ is 6.47 and ε₀ is 16.5, and 1/ε∞ − 1/ε₀, as a mean over directions, is 0.0933. The longitudinal polar modes that screen most lie between 14 and 31 meV.", "Electrons, at a point near k = (0, 0.67, 0): the conductivity mass is 0.97, and α uses ⟨√m⟩² = 0.84. Summed over the polar modes, α is 2.14, and with a mean phonon of 23 meV the length √(ħ/2mω) is 13.9 Å. The polaron is bound by 51.6 meV, and its mass is 1.5. At 0.15 Å⁻¹ from this edge the band is still within 0.02 eV of it, where even the heaviest fitted mass would put it 0.08 eV away. So the band is flatter along that way than the model takes it to be, or has another valley there, and these carriers' values are rough.", "Holes, at Γ: the conductivity mass is 0.75, and α uses ⟨√m⟩² = 0.85. Summed over the polar modes, α is 2.16, and with a mean phonon of 23 meV the length √(ħ/2mω) is 13.8 Å. The polaron is bound by 52.1 meV, and its mass is 1.3. With the band's anisotropy, the coupling adds to the polaron's mass, to first order, as α = 2.74 would in a round band. By direction and band, the masses run from about 0.29 to 2.3 or more, so one mass stands for them only roughly.", "Each band within 0.12 eV of an edge is calculated out to 0.4 Å⁻¹ from it, and interpolated smoothly between the calculated directions. The conductivity mass is from the carriers' mean squared speed in those bands, by Boltzmann's weights. Their kT is set to two fifths of the phonons' energy, so that a parabolic band's current would be carried at that energy.", "For the coupling and the range of masses, a band is taken as a parabola in each direction, which understates α and the polaron's mass where it flattens further out. Where it doesn't reach the phonons' energy, the parabola is fitted where it comes nearest to that, and is rough. In the coupling, a split-off band counts by its Boltzmann factor at 300 K, or is left out if it's over 0.04 eV away and flat in some direction. A polaron's mass is the conductivity mass times the factor that Feynman's whole solution gives for the ellipsoid that best fits its band."]}, "run_times": {"this_property": ["r²SCAN+rVV10 finite-difference Γ-point phonons with their ground state (12 atoms, 81 k-points): 3.1 min on 16 vCPUs (Intel Xeon).", "r²SCAN DFPT permittivity and Born charges with their ground state (12 atoms, 81 k-points, further k-points of its own for the field's response): 28 s on 16 vCPUs (AMD EPYC).", "r²SCAN+rVV10 single point with band energies, 2 runs (12 atoms, 48 k-points): 11 s (bands at 99 k-points) and 11 s (bands at 56 k-points) on 16 vCPUs (Intel Xeon).", "r²SCAN+rVV10 single point with band energies (12 atoms, 48 k-points, bands at 1 k-point): 18 s on 4 vCPUs (Intel Xeon).", "Together these used 64 vCPU-minutes."]}}